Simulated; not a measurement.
{"step": "cyclo[C(CH2CH3)(O)CHCHCHCH]* + O* → cyclo[C(CH2CH3)(O)CHCCHCH]* + OH*", "face": "Rh(211)", "about": "Part of a network of reactions for the thermal atomic layer deposition of Rh on itself. The slab was cut from the crystal at rev-vdW-DF2's lattice (a = 3.811 Å), and is 8.4 Å thick, with its lowest 50% of atoms held. It has (111) terraces three atoms wide, between (100) steps. In rev-vdW-DF2's tests of this slab with Cl, CO and an adatom, a finer k-mesh than the energies' moved an energy of adsorption by up to 0.02 eV (1.3%), a wider cell (where the site was the same) by 0.006 eV (0.4%), and more held layers by 0.03 eV (1.7%), where the percentages are of those energies' mean size. The clean slab has no moment in rev-vdW-DF2, but r²SCAN+rVV10 has a magnetic state that is 2 meV an atom lower, which isn't used.", "method": "Plane-wave PAW DFT in our DFT code. rev-vdW-DF2 made the structures and vibrations, from starts that learned potentials proposed, and r²SCAN+rVV10, optB88-vdW and RPBE are single points on those structures. optB88-vdW is close kin to rev-vdW-DF2, so their agreement shows little, and RPBE has no dispersion, so it binds large fragments too weakly. A star marks what is adsorbed. Each fragment is alone in its cell on a clean face, where a film that grows is crowded and rough. Energies are electronic, with no zero-point energy unless they say so. The slab is Rh72, with its lowest 36 atoms held, in a cell of 1.07 nm² by 27.5 Å, with a dipole correction. Its k-mesh is 2×2 shifted for structures and 3×3 for energies, which are extrapolated from a Gaussian smearing of 0.2 eV. Each energy had a search for lower electronic states. rev-vdW-DF2's also tested for a magnet, and the other methods have spin only where it found one. Wavenumbers are with the slab held still, so by the reduced mass the stretch of a bond to one of its atoms is too low, by up to about half where that atom is much the lighter. Reactants and products are each at their lowest found, and apart, from runs that aren't among those timed here. Atoms count as bonded within 1.22 times the sum of their covalent radii plus 0.1 Å, and hollows of different stacking aren't told apart.", "search": "The learned potential PET-MAD began 18 scans and 40 guesses with the bonds half made, and refined the lowest, which it also tried at 24 other places. Another learned potential climbed from 32 copies of the lowest tops. DFT tried 2 of the lowest paths, and a lower one may exist. Moves between sites and conformers are taken to be faster than the step. One calculator jumped between all these structures, which is the likely cause of any warning on its trajectory's energy.", "known_errors": ["Against 15 barriers of small molecules on Ru, Rh, Ir and NiAl, derived from measurements (three are those of functionals that match molecular beams, one of them RPBE), the mean absolute error was 0.41 eV (46% of the mean size) in rev-vdW-DF2, 0.50 (55%) in r²SCAN+rVV10, 0.35 (39%) in optB88-vdW and 0.16 (18%) in RPBE. On average rev-vdW-DF2 put the 7 from the gas 0.56 eV (77%) too low, the 5 splittings on the surface 0.29 eV (31%) too low and the 3 recombinations 0.28 eV (22%) too high. In rev-vdW-DF2, 29 differences between them of over 0.2 eV (0.87 on average) were 58% off, and 86% had the right sign. So rev-vdW-DF2 missed our pass mark (0.2 eV and 25%, with differences under 50% off and 85% right in sign). RPBE met it. Trends between faces are barely tested. No measured case had a halogen, a precursor or a large ligand, or was on Mo or a silicide.", "A random 162 steps were searched again on PET-MAD alone, about three times as hard and from another seed. In rev-vdW-DF2 its top was over 0.1 eV lower (about 14% of a typical barrier) in 24, and that much higher in 11. Only 10 of the lower ones were converged saddles that lead to the products, and those were at most 0.5 eV lower.", "As a test of the program alone, VASP made r²SCAN+rVV10 single points on the same structures for 1099 steps of smaller fragments without spin. Its barriers differed from our DFT code's by a mean 0.004 eV (0.6% of their mean size), and by at most 0.03."], "outcome": "The top is a saddle that was converged on DFT's forces, with a negative curvature along its mode. DFT relaxations from its two sides gave the structures before and after it. Those could stop at 0.05 eV/Å, so either may be a shelf and no true minimum.", "top_above_the_reactants_eV": {"rev-vdW-DF2": 0.89, "r²SCAN+rVV10": 0.87, "optB88-vdW": 0.98, "RPBE": 1.12, "range": "0.25 eV, 26% of their mean size (0.11 eV without RPBE)"}, "reaction_energy_eV": {"rev-vdW-DF2": 0.09, "r²SCAN+rVV10": -0.08, "optB88-vdW": 0.17, "RPBE": 0.52, "range": "0.60 eV, 279% of their mean size (0.25 eV without RPBE)", "signs": "differ"}, "rates": {"about": "By transition-state theory, at kT/h over the highest in free energy of the top and the two sides, with no tunnelling, diffusion or count of equivalent paths. Where two fragments meet, a constant is per site, and is to be multiplied by both coverages. The adsorbate's atoms vibrate harmonically on a rigid slab, with imaginary modes and those under 50 cm⁻¹ raised to that, which understates the entropy of what is loosely bound.", "°C": [200, 300, 400], "forward": {"rev-vdW-DF2_zero_point_change_to_the_top_eV": -0.16, "rev-vdW-DF2_prefactor_over_the_top_at_300_°C_per_s": "3.9e+12", "log10_rate_constant_per_s": {"rev-vdW-DF2": [4.8, 6.2, 7.2], "r²SCAN+rVV10": [5.0, 6.4, 7.3], "optB88-vdW": [3.8, 5.4, 6.5], "RPBE": [2.3, 4.2, 5.5], "range": [2.7, 2.2, 1.8], "range_without_RPBE": [1.2, 1.0, 0.8]}}, "backward": {"rev-vdW-DF2_zero_point_change_to_the_top_eV": -0.11, "rev-vdW-DF2_prefactor_over_the_top_at_300_°C_per_s": "4.0e+12", "log10_rate_constant_per_s": {"rev-vdW-DF2": [5.3, 6.6, 7.5], "r²SCAN+rVV10": [3.6, 5.2, 6.3], "optB88-vdW": [5.0, 6.4, 7.3], "RPBE": [7.3, 8.2, 8.9], "range": [3.7, 3.0, 2.6], "range_without_RPBE": [1.7, 1.4, 1.2]}}}, "in_rev-vdW-DF2": {"apart": {"cyclo[C(CH2CH3)(O)CHCHCHCH]*": "O to 2 Rh; C to 1 Rh (×4)", "O*": "O to 2 Rh", "cyclo[C(CH2CH3)(O)CHCCHCH]*": "O to 2 Rh; C to 1 Rh (×3); C to 2 Rh", "OH*": "O to 2 Rh"}, "along_the_path": {"before": {"eV_against_the_top_on_the_structures_mesh": -1.01, "parting_C12–H13_Å": 1.09, "forming_H13–O18_Å": 2.21, "bonded": "O to 2 Rh (×2); C to 1 Rh (×4)"}, "top": {"eV_against_the_top_on_the_structures_mesh": 0.0, "parting_C12–H13_Å": 1.42, "forming_H13–O18_Å": 1.2, "bonded": "O to 2 Rh (×2); C to 1 Rh (×3); C to 2 Rh"}, "after": {"eV_against_the_top_on_the_structures_mesh": -0.44, "parting_C12–H13_Å": 2.52, "forming_H13–O18_Å": 0.98, "bonded": "O to 2 Rh (×2); C to 1 Rh (×3); C to 2 Rh"}}, "at_the_top": {"bonds_to_the_slab_Å": {"O9–Rh(s)": [2.04, 2.12], "C10–Rh(s)": [2.09], "C12–Rh(s)": [2.22, 2.34], "C14–Rh(s)": [2.11], "C16–Rh(s)": [2.2], "O18–Rh(s)": [1.99, 2.0]}, "own_bonds_Å": {"C1–C5": 1.53, "C5–C8": 1.53, "C8–O9": 1.47, "C8–C10": 1.53, "C10–C12": 1.46, "C12–C14": 1.49, "C8–C16": 1.53, "C14–C16": 1.47, "H13–O18": 1.2}, "bader_charge_e": -1.24, "bader_charges_e": {"C1": 0.03, "C5": 0.05, "C8": 0.44, "O9": -0.89, "C10": -0.11, "C12": -0.3, "C14": -0.09, "C16": -0.11, "O18": -0.87}, "work_function_eV": {"clean": 5.15, "with_it": 4.67}, "d_band_centre_of_the_bonded_atoms_when_clean_eV": -1.71, "largest_move_of_a_slab_atom_Å": 0.17, "wavenumbers_cm-1": "1332i 70 84 137 168 178 222 239 270 293 346 378 438 448 471 501 509 580 608 614 713 770 774 791 857 887 897 934 948 956 994 1039 1076 1106 1115 1146 1214 1235 1255 1265 1285 1297 1368 1429 1450 1455 2929 2946 2970 3009 3009 3023 3023 3027", "structure_Å": "C1 0.00 0.00 4.32; H2 -0.91 -0.43 3.88; H3 -0.20 0.18 5.39; H4 0.79 -0.76 4.26; C5 0.42 1.30 3.63; H6 -0.38 2.06 3.71; H7 1.32 1.72 4.11; C8 0.72 1.12 2.14; O9 1.19 2.40 1.62; C10 -0.46 0.54 1.35; H11 -1.48 0.85 1.62; C12 -0.16 -0.80 0.88; H13 -1.33 -1.56 1.13; C14 1.26 -1.08 1.23; H15 1.55 -2.07 1.59; C16 1.84 0.14 1.80; H17 2.69 0.07 2.49; O18 -2.33 -2.20 1.32; Rh(s) 0.26 3.31 0.04; Rh(s) 2.42 1.49 0.15; Rh(s) -0.08 0.76 -0.69; Rh(s) -0.39 -1.82 -1.21; Rh(s) 2.10 -1.01 -0.70; Rh(s) -1.78 -3.65 0.07; Rh(s) -3.84 -1.80 0.09"}}, "notes_on_the_results": {"doubts": ["The minimum just before the top, with the reactants side by side, lies 0.12 eV below them apart, so the barrier from there is that much higher."]}, "run_times": ["a search for a fragment's poses with the learned potential PET-MAD (89 atoms): 585 s on 16 vCPUs (AMD EPYC).", "a search for a step's saddles with the learned potential PET-MAD (90 atoms): 910 s on 16 vCPUs (Intel Xeon).", "rev-vdW-DF2 search for a saddle and its ends in our DFT code, with the learned potential PET-MAD choosing the steps (90 atoms): 714 s on 16 vCPUs (Intel Xeon).", "rev-vdW-DF2 relaxation of a slab in our DFT code (72 atoms): 34 s on 16 vCPUs (AMD EPYC).", "rev-vdW-DF2 single point on a slab in our DFT code, with a search for lower electronic states, 3 runs (72 to 90 atoms): 21 to 426 s each on 16 vCPUs (AMD EPYC).", "r²SCAN+rVV10 single point on a slab in our DFT code, with a search for lower electronic states, 2 runs (72 to 90 atoms): 139 to 250 s each on 16 vCPUs (AMD EPYC).", "optB88-vdW single point on a slab in our DFT code, with a search for lower electronic states, 2 runs (72 to 90 atoms): 38 to 138 s each on 16 vCPUs (AMD EPYC, Intel Xeon).", "RPBE single point on a slab in our DFT code, with a search for lower electronic states, 2 runs (72 to 90 atoms): 29 to 45 s each on 16 vCPUs (AMD EPYC).", "searches for saddles and their ends with a learned potential, and not DFT (90 atoms): 20 s on one shared H100.", "rev-vdW-DF2 force constants of an adsorbate by finite differences in our DFT code, 3 runs (90 atoms): 677 to 1,829 s each on 16 vCPUs (AMD EPYC, Intel Xeon)."]}